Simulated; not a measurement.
{"formula": "LiBa3Os2O9", "space_group": "P6_3/mmc", "property": "a calculation that gave no result", "of": {"calculation": "magnetocrystalline anisotropy", "settings": {"functional": "r2SCAN", "self-consistent": false}}, "method": {"name": "magnetocrystalline anisotropy, for the crystal as relaxed in r²SCAN", "program": "dft"}, "notes": ["The remaining notes are on the crystal's structure and ground state.", "A real form can lie above another if it is made at high pressure or temperature. DFT can also misrank two forms, as r²SCAN puts rutile above anatase, and hcp Co above bcc.", "Without a U, r²SCAN can turn an insulating oxide or halide with moments into a metal.", "The magnetic orders were compared without spin–orbit coupling, which is strong on Os, and can change which is lowest.", "r²SCAN can give a metal moments that are too large, or that the real one lacks, and can choose the wrong order."], "caution": "The crystal's structure or ground state is in some doubt; see the notes after the results.", "structure": {"cell": {"a": 5.82, "c": 14.042}, "sites": [["Li", "2a", 0, 0, 0], ["Ba", "2b", 0, 0, 0.25], ["Ba", "4f", "1/3", "2/3", 0.0867], ["Os", "4f", "1/3", "2/3", 0.6604], ["O", "6h", 0.5075, 0.015, 0.25], ["O", "12k", 0.1768, 0.3536, 0.588]], "relaxed_in": "r²SCAN", "starting_structure": "a measured one from the Crystallography Open Database"}, "ground_state": {"method": "r²SCAN", "program": "dft", "energy_above_hull_meV_per_atom": 15, "magnetic_order": "ferromagnetic"}, "notes_on_the_results": {"notes": ["The anisotropy is not settled, since the spins' response to spin–orbit coupling could not be solved.", "The remaining notes are on the crystal's structure and ground state.", "The crystal lies 15 meV per atom above another structure of this formula, one from Alexandria in space group P-3m1.", "The Os ions lie on a symmetry axis and, by a rough count from the net moment, may have their d level partly filled. Uniform strains that split it led to no clearly lower state, but no run started from a Jahn–Teller distortion that alternates from ion to ion. So r²SCAN could have missed a gap that needs such a distortion, or an order of the orbitals or charges.", "The ground state's Fermi level lies about 0.3 eV below a gap of about 0.5 eV, with 2 holes between them for every 30 atoms."]}, "run_times": {"this_calculation": ["r²SCAN single point with force-theorem magnetic anisotropy, stopped by an error (30 atoms, 147 k-points, spin-polarised): 72 s on 16 vCPUs (AMD EPYC)."]}}